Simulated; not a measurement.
{"formula": "K2ThBr2Cl4", "space_group": "I4/mmm", "property": "effective masses", "method": {"name": "r²SCAN+rVV10 without spin–orbit coupling or phonons, as the bare bands' conductivity masses, averaged over each edge's carriers at 300 K", "program": "The DFT code and BoltzTraP2 26.3.1"}, "notes": ["A carrier's mass is the harmonic mean over directions.", "The distance to the next band is the least at one k-point, among the states within 0.1 eV of the edge.", "A density-of-states mass gives the effective density of states at 300 K, and can lie under the conductivity mass where a band isn't parabolic.", "Spin–orbit coupling splits a degenerate valence top, and can make the holes' density-of-states mass lighter.", "In reality an actinide's 5f bands are much changed by spin–orbit coupling and by correlation, which are left out, so the figures for any edge that is made of them are only a rough guide.", "The remaining notes are on the crystal's structure and ground state.", "The gap of a halide in r²SCAN+rVV10 is typically 25 to 35% too narrow, by our tests.", "With spin–orbit coupling a gap in r²SCAN+rVV10 is usually too narrow, so it needn't be nearer the real one than the gap without."], "caution": "Some of these results are doubtful; see the notes after them.", "values": {"electron_mass_mₑ": 9.0, "electron_masses_by_direction_mₑ": {"in the ab plane": 9.1, "along c": 8.9}, "electron_density_of_states_mass_mₑ": 5.4, "effective_density_of_conduction_states_at_300_K_per_cm3": 3.1e+20, "conduction_bottom_at": "Γ", "distance_to_the_next_conduction_band_eV": 0.22, "hole_mass_mₑ": 2.3, "hole_masses_by_direction_mₑ": {"in the ab plane": 4.7, "along c": 1.1}, "hole_density_of_states_mass_mₑ": 5.9, "effective_density_of_valence_states_at_300_K_per_cm3": 3.6e+20, "valence_top_at": "Γ", "distance_to_the_next_valence_band_eV": 0.0}, "structure": {"cell": {"a": 7.312, "c": 10.942}, "sites": [["K", "4d", 0, 0.5, 0.25], ["Th", "2a", 0, 0, 0], ["Br", "4e", 0, 0, 0.26], ["Cl", "8h", 0.2568, 0.2568, 0]], "relaxed_in": "r²SCAN+rVV10", "starting_structure": "a calculated one from the Alexandria database"}, "ground_state": {"method": "r²SCAN+rVV10", "program": "dft", "energy_above_hull_meV_per_atom": 82, "magnetic_order": "none"}, "notes_on_the_results": {"notes": ["Two bands meet at the valence top, to within 5 meV."], "on_the_method": {"known_error": "We have no test on bands as narrow as its electrons', whose masses depend strongly on the functional, and whose real carriers often hop as small polarons."}}, "run_times": {"this_property": ["r²SCAN+rVV10 single point with band energies (9 atoms, 75 k-points, bands at 27 k-points): 12 s on 4 vCPUs (Intel Xeon).", "r²SCAN+rVV10 single point with band energies, 4 runs (9 atoms, 75 k-points): from 6 s to 15 s (both of those: bands at 320 k-points) on 16 vCPUs, summing to 44 s.", "BoltzTraP2, band interpolation and Boltzmann transport (9 atoms, 13 bands, 306 irreducible k-points): 6 s on 4 vCPUs (AMD EPYC).", "Together these used 13 vCPU-minutes."]}}